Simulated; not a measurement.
{"formula": "FeP2O7", "space_group": "Cc", "property": "magnetic ground state among collinear orders", "method": {"name": "r²SCAN+U (U = 2.5 eV on Fe)", "program": "dft", "known_error": "On oxides and halides with a U in our tests, it told rightly whether a magnet has a net moment or is an antiferromagnet in 158 of 184, missed measured ordered moments by 0.3 μB on average, and gave an order to 10 of 11 that really have none. Its competing phases and elements may have used any of our builds. Put on one zero, their energies agreed within 0.13 meV per atom in nine of ten, but about one magnetic run in fifty ended in another state."}, "notes": ["The moments are spins alone, and a site's is that within a sphere whose radius is about 0.4 of its atom's shortest bond.", "A label such as O1 counts that element's sites, in the structure's order.", "In our tests on oxides, the gap in r²SCAN with a U missed measured ones by 0.5 eV on average, and was about as often too wide as too narrow."], "caution": "Some of these results are doubtful; see the notes after them.", "values": {"magnetic_order": "antiferromagnetic", "kind_of_order_is_decided_in_this_method": true, "net_moment_μB_per_formula_unit": 0.0, "site_moments_μB": {"Fe": [3.94, -3.94], "O1": [0.08, -0.08], "O2": [0.11, -0.11], "O3": [0.13, -0.13], "O4": [0.48, -0.48], "O6": [0.07, -0.07]}, "list_of_orders": [{"order": "the ground state's order (spins opposed in none of the Fe–Fe pairs at 5.08 Å, all at 5.37 Å and all at 5.62 Å)", "energy_meV_per_magnetic_atom": -3.7}, {"order": "spins opposed in none of the Fe–Fe pairs at 5.08 Å, half at 5.37 Å and half at 5.62 Å", "energy_meV_per_magnetic_atom": -0.5}, {"order": "parallel spins", "energy_meV_per_magnetic_atom": 0}, {"order": "spins opposed in half of the Fe–Fe pairs at 5.08 Å, all at 5.37 Å and half at 5.62 Å", "energy_meV_per_magnetic_atom": 1.2}, {"order": "spins opposed in all of the Fe–Fe pairs at 5.08 Å, half at 5.37 Å and half at 5.62 Å", "energy_meV_per_magnetic_atom": 25}]}, "structure": {"cell": {"a": 6.949, "b": 8.19, "c": 9.553, "beta": 108.17}, "sites": [["Fe", "4a", 0, 0.1805, 0], ["P", "4a", 0.1351, 0.4717, 0.2422], ["P", "4a", 0.2423, -0.0022, 0.3084], ["O", "4a", 0.0761, 0.0382, 0.167], ["O", "4a", 0.168, 0.3527, 0.1307], ["O", "4a", 0.1788, 0.1417, 0.8898], ["O", "4a", 0.1147, 0.3618, 0.6637], ["O", "4a", 0.2935, 0.4761, 0.3909], ["O", "4a", 0.318, 0.1442, 0.4058], ["O", "4a", 0.4254, 0.0801, 0.7634]], "relaxed_in": "r²SCAN+U (U = 2.5 eV on Fe)", "starting_structure": "a calculated one from the Alexandria database"}, "ground_state": {"method": "r²SCAN+U", "program": "dft", "energy_above_hull_meV_per_atom": 139}, "notes_on_the_results": {"notes": ["By their coarse meshes of k-points, the list's energies can be several meV off.", "The crystal's relaxation moved far from the starting structure.", "Another structure of this formula, one from the Materials Project in space group P2_1/c, lies 41 meV per atom below the crystal.", "Spins are parallel out to 5.08 Å, and opposed in all of the Fe–Fe pairs at 5.37 Å and in all at 5.62 Å. The spins form alternating (1 0 −1) layers, 3.2 Å apart.", "This is the lowest state found from 12 collinear starts. The list's distances and energies, per Fe, are from rougher runs with fewer k-points, on the structure relaxed from parallel spins. With the full k-points, and relaxed only where that promised a gain, this state lies 3.7 meV per Fe below parallel spins. Relaxing this order promised next to no gain, so its structure is the one to which the parallel start relaxed. The list leaves out further states, from +4.5 up."]}}